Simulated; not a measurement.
{"formula": "SrSnO3", "space_group": "R-3c", "property": "infrared spectrum", "method": {"name": "r²SCAN, from the harmonic vibrations at Γ and the Born charges", "program": "dft", "known_error": "In our tests of r²SCAN on 200 measured infrared and Raman lines of 41 crystals, half of the frequencies were within 1.6% and nine in ten within 7%, soft ones worst, but no intensity was compared with a measurement."}, "notes": ["By symmetry, the optical modes are A1g + 4Eg, seen in Raman spectra alone; 3A2u + 5Eu, seen in infrared spectra alone; and 2A1u + 3A2g, seen in neither.", "Only a few kinds of bond are examined in naming a mode's motion, so it may also stretch others.", "The lines are at their harmonic, transverse frequencies, and a negative one is imaginary. Stability away from Γ wasn't calculated. Intensities are areas, averaged over directions and for a mole of the formula as it's written. A relative one has the largest as 100, and is null where symmetry forbids the line. Brackets give the direction of the field that is absorbed. Only the main shares of the kinetic energy are given.", "The values leave out spin–orbit coupling.", "The remaining notes are on the crystal's structure and ground state.", "The gap in r²SCAN is typically 20 to 30% too narrow, by our tests."], "caution": "Some of these results are doubtful; see the notes after them.", "values": {"infrared_active_lines": 8, "strongest_line_cm-1": 319, "its_intensity_km_per_mol": 1023, "total_intensity_km_per_mol": 3684, "highest_polar_longitudinal_frequency_cm-1": 745, "lines": [{"frequency_cm-1": -4, "symmetry": "Eg", "relative_intensity": null, "raman_active": true, "kinetic_energy": "O 85%"}, {"frequency_cm-1": 96, "symmetry": "A2u (∥ c)", "relative_intensity": 25, "raman_active": false, "kinetic_energy": "Sr 60%, O 28%"}, {"frequency_cm-1": 105, "symmetry": "A2g", "relative_intensity": null, "raman_active": false, "kinetic_energy": "Sr 97%"}, {"frequency_cm-1": 143, "symmetry": "Eu (⊥ c)", "relative_intensity": 21, "raman_active": false, "kinetic_energy": "Sr 51%, O 31%, Sn 17%"}, {"frequency_cm-1": 167, "symmetry": "Eg", "relative_intensity": null, "raman_active": true, "kinetic_energy": "Sr 85%"}, {"frequency_cm-1": 212, "symmetry": "Eu (⊥ c)", "relative_intensity": 8, "raman_active": false, "kinetic_energy": "O 69%, Sn 19%"}, {"frequency_cm-1": 237, "symmetry": "A1g", "relative_intensity": null, "raman_active": true, "kinetic_energy": "O 100%"}, {"frequency_cm-1": 237, "symmetry": "A2u (∥ c)", "relative_intensity": 40, "raman_active": false, "kinetic_energy": "O 58%, Sn 36%"}, {"frequency_cm-1": 262, "symmetry": "Eu (⊥ c)", "relative_intensity": 29, "raman_active": false, "kinetic_energy": "Sn 78%, O 21%"}, {"frequency_cm-1": 271, "symmetry": "A1u", "relative_intensity": null, "raman_active": false, "kinetic_energy": "Sn 94%"}, {"frequency_cm-1": 319, "symmetry": "Eu (⊥ c)", "relative_intensity": 100, "raman_active": false, "kinetic_energy": "O 65%, Sn 34%"}, {"frequency_cm-1": 336, "symmetry": "A1u", "relative_intensity": null, "raman_active": false, "kinetic_energy": "O 94%"}, {"frequency_cm-1": 346, "symmetry": "A2g", "relative_intensity": null, "raman_active": false, "kinetic_energy": "O 97%"}, {"frequency_cm-1": 401, "symmetry": "Eg", "relative_intensity": null, "raman_active": true, "kinetic_energy": "O 100%"}, {"frequency_cm-1": 516, "symmetry": "Eg", "relative_intensity": null, "raman_active": true, "kinetic_energy": "O 100%", "motion": "stretches Sn–O"}, {"frequency_cm-1": 631, "symmetry": "A2u (∥ c)", "relative_intensity": 50, "raman_active": false, "kinetic_energy": "O 94%", "motion": "stretches Sn–O"}, {"frequency_cm-1": 657, "symmetry": "Eu (⊥ c)", "relative_intensity": 86, "raman_active": false, "kinetic_energy": "O 95%", "motion": "stretches Sn–O"}, {"frequency_cm-1": 767, "symmetry": "A2g", "relative_intensity": null, "raman_active": false, "kinetic_energy": "O 100%", "motion": "stretches Sn–O"}]}, "structure": {"cell": {"a": 5.75, "c": 13.9}, "sites": [["Sr", "6a", 0, 0, 0.25], ["Sn", "6b", 0, 0, 0], ["O", "18e", 0.4389, 0, 0.25]], "relaxed_in": "r²SCAN", "starting_structure": "a calculated one from the Open Quantum Materials Database"}, "ground_state": {"method": "r²SCAN", "program": "dft", "energy_above_hull_meV_per_atom": 0, "magnetic_order": "none"}, "notes_on_the_results": {"notes": ["The second strongest line, at 657 cm⁻¹, is 86% as strong as the strongest, so a small error could make them change places.", "The Born charges, as means over directions and each element's atoms, are 2.50 for Sr, 4.29 for Sn and −2.26 for O. A line's dipole needn't follow from the mean Born charges, since their principal values run from −3.13 to −1.76 for O.", "The lowest vibration at Γ, at 4i cm⁻¹, is too near zero to tell whether the crystal would distort."]}, "run_times": {"this_property": ["r²SCAN DFPT Γ-point phonons, permittivity and Born charges with their ground state (10 atoms, 5×5×5 k-mesh, further k-points of its own for the field's response): 19 s on 16 vCPUs (AMD EPYC)."]}}